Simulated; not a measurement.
{"formula": "HfTi3As2", "space_group": "I4mm", "property": "relaxed structure and formation energy", "method": {"name": "r²SCAN", "program": "dft", "known_error": "On compounds other than oxides and halides in our tests, it missed measured formation enthalpies by 0.06 eV per atom and volumes by 1.6% on average. Its competing phases and elements may have used any of our builds. Put on one zero, their energies agreed within 0.13 meV per atom in nine of ten, but about one magnetic run in fifty ended in another state."}, "notes": ["A learned potential took the relaxation's first steps, and DFT finished it. No distortion of lower symmetry was looked for, except any that an order of spins or orbitals brings, so the crystal may be unstable against one.", "The values with spin–orbit coupling rest on a further run, with no atom moved. All the others leave it out.", "The hull is built from a list of measured and predicted phases of these elements, in the same method. Most of those were relaxed by a learned potential and then loosely by DFT, which in a few left the potential's cell as it was.", "In our tests the cohesive energies of 22 transition metals missed by 0.4 eV per atom on average, and a compound carries its elements' errors in proportion.", "The states at the Fermi level are averaged over about 0.1 eV.", "A label such as Ti1 counts that element's sites, in the structure's order.", "The formation energy is relative to hcp Hf, ω-Ti (lower in r²SCAN than its usual form) and black As (not its usual form).", "Our list of phases has no other structure of this formula, so none was compared."], "values": {"formation_energy_eV_per_atom": -0.951, "energy_above_hull_meV_per_atom": 16, "cohesive_energy_eV_per_atom": 5.31, "band_gap_eV": 0.0, "states_at_fermi_level_per_eV_per_atom": 0.5, "unenhanced_sommerfeld_coefficient_mJ_per_K2_per_mol_of_atoms": 1.17, "density_g_per_cm3": 7.86, "volume_Å3_per_atom": 16.62, "magnetic_order": "none", "formation_energy_with_spin_orbit_eV_per_atom": -0.951, "band_gap_with_spin_orbit_eV": 0.0, "states_at_fermi_level_with_spin_orbit_per_eV_per_atom": 0.5, "dimensions_of_bonding": 3, "is_polar": true, "nearest_neighbours_Å": {"Ti–Ti": 2.62, "Ti–As": 2.66, "Hf–As": 2.69}, "neighbours": {"Hf": "5 As (1 at 2.69 and 4 at 2.71 Å), 8 Ti (4 at 3.23 and 4 at 3.33 Å) and 4 Hf at 3.71 Å", "Ti1": "5 As (4 at 2.70 and 1 at 2.73 Å), 4 Ti at 3.16 Å and 4 Hf at 3.33 Å", "Ti2": "6 Ti (4 at 2.62 and 2 at 3.16 Å), 4 As (2 at 2.66 and 2 at 2.69 Å) and 2 Hf at 3.23 Å", "As1": "5 Ti (4 at 2.69 and 1 at 2.73 Å) and 4 Hf at 2.71 Å", "As2": "8 Ti (4 at 2.66 and 4 at 2.70 Å) and 1 Hf at 2.69 Å"}, "lowest_mixture_of_other_formulas": [{"formula": "Ti2As", "space_group": "Pnma", "share_of_atoms": 0.5, "formation_energy_eV_per_atom": -0.938, "structure_is_from": "OQMD"}, {"formula": "HfTiAs", "space_group": "Pnma", "share_of_atoms": 0.5, "formation_energy_eV_per_atom": -0.995, "structure_is_from": "OQMD"}], "energy_above_that_mixture_meV_per_atom": 16}, "structure": {"cell": {"a": 3.711, "c": 14.479}, "sites": [["Hf", "2a", 0, 0, 0], ["Ti", "2a", 0, 0, 0.3586], ["Ti", "4b", 0, 0.5, 0.1823], ["As", "2a", 0, 0, 0.5474], ["As", "2a", 0, 0, 0.8144]], "relaxed_in": "r²SCAN", "before_relaxation": {"source": "a calculated one, made by putting other elements into a structure from the Materials Project or the Crystallography Open Database and relaxing it with the learned potential PET-OMat", "space_group": "I4mm", "cell": {"a": 3.717, "c": 14.558}, "sites": [["Hf", "2a", 0, 0, 0], ["Ti", "2a", 0, 0, 0.3589], ["Ti", "4b", 0, 0.5, 0.182], ["As", "2a", 0, 0, 0.5475], ["As", "2a", 0, 0, 0.8144]]}}, "notes_on_the_results": {"notes": ["Through its 5 As, Hf shares edges with 4 Hf and 8 Ti, and corners with 4 Hf (Hf–As–Hf 151°) and 12 Ti. Through its 5 As, Ti1 shares edges with 4 Hf and 8 Ti, and corners with 16 Ti (Ti–As–Ti 130 to 153°). Through its 4 As, Ti2 shares edges with 2 Hf and 8 Ti, and corners with 6 Hf and 6 Ti (Ti–As–Ti 130 to 136°).", "No lower state came from starting with parallel or opposed spins."]}, "run_times": {"relaxation_and_ground_state": ["r²SCAN single point, 11 runs: from 9 s (6 atoms, 400 k-points, light settings) to 36 s (12 atoms, 196 k-points, spin-polarised, light settings) on 4 vCPUs (AMD EPYC), summing to 3.1 min.", "r²SCAN single point (12 atoms, 200 k-points, spin-polarised, light settings): 19 s on 16 vCPUs (AMD EPYC).", "r²SCAN relaxation (6 atoms, 400 k-points, 5 steps): 17 s on 4 vCPUs (AMD EPYC).", "r²SCAN single point with band energies (6 atoms, 512 k-points, bands at 184 k-points): 23 s on 4 vCPUs (AMD EPYC).", "r²SCAN single point with density of states (6 atoms, 243 k-points, 1,944-point k-mesh for the density of states): 13 s on 4 vCPUs (AMD EPYC).", "r²SCAN+SOC single point with density of states (6 atoms, 243 k-points, 1,944-point k-mesh for the density of states): 21 s on 16 vCPUs (AMD EPYC).", "Together these used 27 vCPU-minutes."]}}